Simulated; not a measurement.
{"series": "A molecule breaks one of a surface atom's bonds (the etchant: HF; the proton's relay: none; the surface: α-cristobalite SiO₂(101) with 4.9 single silanols per nm²; the site: 1; the bond: to *O (a back bond); the atom's end groups: F₃; the atom's bonds to the solid: 1; the earlier steps: 2 × HF)", "what_changes": "the reacting element", "about": "These values are gathered from the members' own records, and the series may have further members that aren't given here. A pair of members is compared in the methods that have both. The methods disagree on it if two put it in opposite orders, each by more than any stated margin, and it's otherwise too close to tell if one is within that margin. Signs are counted likewise. A percentage is null where the mean size is within the margin. Agreement between methods doesn't show that they're right.", "quantities": [{"quantity": "the barrier from the lowest earlier minimum on the surface to the saddle, in eV", "methods_and_checks": [{"for": ["Ge", "Hf"], "about": "Plane-wave PAW DFT on slabs in VASP 6.6.1, with no zero-point terms. A learned potential proposed the structures, r²SCAN+rVV10 converged them, and any other method is a single point on those. Where 17 saddles from the same search were set against experiments, mostly for small molecules on silicon and metals, r²SCAN+rVV10's energy from the gas was off by 0.38 eV on average (70% of their mean size), and too low in 16. Against seven measured activation energies of eliminations from silanes, halodisilanes and germanes in the gas, r²SCAN+rVV10 with zero-point terms was off by 0.18 eV on average (8%), and missed our mark on the changes between like reactions (0.28 eV off, or about 100% of their mean size). On those molecules ωB97M-V (7%) and CCSD(T) (5%) met our marks. The highest step of one atom's removal didn't predict the measured activation energies of eight whole etches of Si and SiO₂, and missed our mark. Three of those, all by halogens or their atoms, had a stage for which no path to a stable product was found, and the other five were off by 0.8 eV on average (about 80%). These checks, and any counts of repeated searches, are from calculations in our DFT code, another code. The quickest 26 of 28 steps that were searched afresh in both codes had the same sort of outcome, though in one a search found only a part of the path. Their r²SCAN+rVV10 barriers and other energies differed by a mean 0.018 eV (under 2%), and by at most 0.05 eV but for two reaction energies (0.13 and 0.28 eV), whose searches probably found different products. The other 2 weren't compared. RPBE has no dispersion term, so can put a state that dispersion binds, as it does a large adsorbed molecule, far too high. The methods' agreement is therefore also counted without it."}, {"for": ["Sn", "Ti", "Zr"], "about": "Plane-wave PAW DFT on slabs in VASP 6.6.1, with no zero-point terms. A learned potential proposed the structures, r²SCAN+rVV10 converged them, and any other method is a single point on those. Where 17 saddles from the same search were set against experiments, mostly for small molecules on silicon and metals, r²SCAN+rVV10's energy from the gas was off by 0.38 eV on average (70% of their mean size), and too low in 16. Against seven measured activation energies of eliminations from silanes, halodisilanes and germanes in the gas, r²SCAN+rVV10 with zero-point terms was off by 0.18 eV on average (8%), and missed our mark on the changes between like reactions (0.28 eV off, or about 100% of their mean size). On those molecules ωB97M-V (7%) and CCSD(T) (5%) met our marks. The highest step of one atom's removal didn't predict the measured activation energies of eight whole etches of Si and SiO₂, and missed our mark. Three of those, all by halogens or their atoms, had a stage for which no path to a stable product was found, and the other five were off by 0.8 eV on average (about 80%). These checks, and any counts of repeated searches, are from calculations in our DFT code, another code. The quickest 26 of 28 steps that were searched afresh in both codes had the same sort of outcome, though in one a search found only a part of the path. Their r²SCAN+rVV10 barriers and other energies differed by a mean 0.018 eV (under 2%), and by at most 0.05 eV but for two reaction energies (0.13 and 0.28 eV), whose searches probably found different products. The other 2 weren't compared. RPBE has no dispersion term, so can put a state that dispersion binds, as it does a large adsorbed molecule, far too high. The methods' agreement is therefore also counted without it. A value “on a cluster” is a hybrid's on the slab, corrected to the named method on a cluster that is cut from it, and so isn't independent of that hybrid's."}], "members": [{"member": "Ge", "note": "Its own record lists a doubt. It counts from an adsorbed form off the path, in which the gas lies 5.3 Å from the nearest of the surface's reacting atoms, and 0.41 eV of it in r²SCAN+rVV10 is only the rise from there to the path's start. It counts from a form of the surface 0.27 eV below the prepared one.", "r²SCAN+rVV10": 0.87, "HSE06-D3(BJ)": 1.09, "rev-vdW-DF2": 0.91, "RPBE": 1.16}, {"member": "Hf", "r²SCAN+rVV10": 0.49, "HSE06-D3(BJ)": 0.67, "rev-vdW-DF2": 0.59, "RPBE": 0.8}, {"member": "Sn", "r²SCAN+rVV10": 0.84, "HSE06-D3(BJ)": 0.98, "rev-vdW-DF2": 0.8, "RPBE": 1.01, "ωB97M-V on a cluster": 0.93}, {"member": "Ti", "note": "Its own record lists a doubt. It counts from an adsorbed form off the path, and 0.81 eV of it in r²SCAN+rVV10 is only the rise from there to the path's start.", "r²SCAN+rVV10": 1.04, "HSE06-D3(BJ)": 1.16, "rev-vdW-DF2": 1.05, "RPBE": 1.13}, {"member": "Zr", "note": "Its own record lists a doubt. Its saddle is very loose, or another motion's.", "r²SCAN+rVV10": 0.76, "HSE06-D3(BJ)": 0.86, "rev-vdW-DF2": 0.81, "RPBE": 0.94}], "agreement": {"margin": 0.03, "all methods but RPBE and ωB97M-V on a cluster": {"on_each_member's_sign": {"agree": 5, "disagree": 0}, "on_each_pair's_order": {"agree": 8, "disagree": 0, "too_close_to_tell": 2}}, "all methods": {"on_each_member's_sign": {"agree": 5, "disagree": 0}, "on_each_pair's_order": {"agree": 7, "disagree": 0, "too_close_to_tell": 3}}, "HSE06-D3(BJ) against r²SCAN+rVV10": {"on_each_member's_sign": {"agree": 5, "disagree": 0}, "on_each_pair's_order": {"agree": 9, "disagree": 0, "too_close_to_tell": 1}, "mean_difference": 0.152, "mean_absolute_difference_as_percent_of_the_mean_size": 19.0, "mean_absolute_difference_in_changes_between_members_as_percent_of_their_mean_size": 24.8}, "rev-vdW-DF2 against r²SCAN+rVV10": {"on_each_member's_sign": {"agree": 5, "disagree": 0}, "on_each_pair's_order": {"agree": 8, "disagree": 0, "too_close_to_tell": 2}, "mean_difference": 0.032, "mean_absolute_difference_as_percent_of_the_mean_size": 6.0, "mean_absolute_difference_in_changes_between_members_as_percent_of_their_mean_size": 26.4}, "RPBE against r²SCAN+rVV10": {"on_each_member's_sign": {"agree": 5, "disagree": 0}, "on_each_pair's_order": {"agree": 8, "disagree": 0, "too_close_to_tell": 2}, "mean_difference": 0.208, "mean_absolute_difference_as_percent_of_the_mean_size": 26.0, "mean_absolute_difference_in_changes_between_members_as_percent_of_their_mean_size": 46.3}}}, {"quantity": "the largest rise on the whole way from the reactants to the products, any desorption included, in eV", "methods_and_checks": [{"for": ["Ge", "Hf"], "about": "Plane-wave PAW DFT on slabs in VASP 6.6.1, with no zero-point terms. A learned potential proposed the structures, r²SCAN+rVV10 converged them, and any other method is a single point on those. Where 17 saddles from the same search were set against experiments, mostly for small molecules on silicon and metals, r²SCAN+rVV10's energy from the gas was off by 0.38 eV on average (70% of their mean size), and too low in 16. Against seven measured activation energies of eliminations from silanes, halodisilanes and germanes in the gas, r²SCAN+rVV10 with zero-point terms was off by 0.18 eV on average (8%), and missed our mark on the changes between like reactions (0.28 eV off, or about 100% of their mean size). On those molecules ωB97M-V (7%) and CCSD(T) (5%) met our marks. The highest step of one atom's removal didn't predict the measured activation energies of eight whole etches of Si and SiO₂, and missed our mark. Three of those, all by halogens or their atoms, had a stage for which no path to a stable product was found, and the other five were off by 0.8 eV on average (about 80%). These checks, and any counts of repeated searches, are from calculations in our DFT code, another code. The quickest 26 of 28 steps that were searched afresh in both codes had the same sort of outcome, though in one a search found only a part of the path. Their r²SCAN+rVV10 barriers and other energies differed by a mean 0.018 eV (under 2%), and by at most 0.05 eV but for two reaction energies (0.13 and 0.28 eV), whose searches probably found different products. The other 2 weren't compared. RPBE has no dispersion term, so can put a state that dispersion binds, as it does a large adsorbed molecule, far too high. The methods' agreement is therefore also counted without it."}, {"for": ["Sn", "Ti", "Zr"], "about": "Plane-wave PAW DFT on slabs in VASP 6.6.1, with no zero-point terms. A learned potential proposed the structures, r²SCAN+rVV10 converged them, and any other method is a single point on those. Where 17 saddles from the same search were set against experiments, mostly for small molecules on silicon and metals, r²SCAN+rVV10's energy from the gas was off by 0.38 eV on average (70% of their mean size), and too low in 16. Against seven measured activation energies of eliminations from silanes, halodisilanes and germanes in the gas, r²SCAN+rVV10 with zero-point terms was off by 0.18 eV on average (8%), and missed our mark on the changes between like reactions (0.28 eV off, or about 100% of their mean size). On those molecules ωB97M-V (7%) and CCSD(T) (5%) met our marks. The highest step of one atom's removal didn't predict the measured activation energies of eight whole etches of Si and SiO₂, and missed our mark. Three of those, all by halogens or their atoms, had a stage for which no path to a stable product was found, and the other five were off by 0.8 eV on average (about 80%). These checks, and any counts of repeated searches, are from calculations in our DFT code, another code. The quickest 26 of 28 steps that were searched afresh in both codes had the same sort of outcome, though in one a search found only a part of the path. Their r²SCAN+rVV10 barriers and other energies differed by a mean 0.018 eV (under 2%), and by at most 0.05 eV but for two reaction energies (0.13 and 0.28 eV), whose searches probably found different products. The other 2 weren't compared. RPBE has no dispersion term, so can put a state that dispersion binds, as it does a large adsorbed molecule, far too high. The methods' agreement is therefore also counted without it. A value “on a cluster” is a hybrid's on the slab, corrected to the named method on a cluster that is cut from it, and so isn't independent of that hybrid's."}], "members": [{"member": "Ge", "note": "Its own record lists a doubt. It counts from a form of the surface 0.27 eV below the prepared one.", "r²SCAN+rVV10": 1.01, "HSE06-D3(BJ)": 1.09, "rev-vdW-DF2": 0.91, "RPBE": 1.16}, {"member": "Hf", "r²SCAN+rVV10": 1.72, "HSE06-D3(BJ)": 1.67, "rev-vdW-DF2": 1.37, "RPBE": 0.8}, {"member": "Sn", "r²SCAN+rVV10": 1.83, "HSE06-D3(BJ)": 1.68, "rev-vdW-DF2": 1.42, "RPBE": 1.01, "ωB97M-V on a cluster": 1.75}, {"member": "Ti", "note": "Its own record lists a doubt. It counts from an adsorbed form off the path, and 0.81 eV of it in r²SCAN+rVV10 is only the rise from there to the path's start. In r²SCAN+rVV10 its surface after the step lies 0.24 eV above the lowest product found, so a better way to the gas may need up to that much less.", "r²SCAN+rVV10": 1.2, "HSE06-D3(BJ)": 1.16, "rev-vdW-DF2": 1.05, "RPBE": 1.13}, {"member": "Zr", "note": "Its own record lists a doubt.", "r²SCAN+rVV10": 1.76, "HSE06-D3(BJ)": 1.64, "rev-vdW-DF2": 1.45, "RPBE": 0.94}], "agreement": {"margin": 0.03, "all methods but RPBE and ωB97M-V on a cluster": {"on_each_member's_sign": {"agree": 5, "disagree": 0}, "on_each_pair's_order": {"agree": 7, "disagree": 0, "too_close_to_tell": 3}}, "all methods": {"on_each_member's_sign": {"agree": 5, "disagree": 0}, "on_each_pair's_order": {"agree": 0, "disagree": 6, "too_close_to_tell": 4}}, "HSE06-D3(BJ) against r²SCAN+rVV10": {"on_each_member's_sign": {"agree": 5, "disagree": 0}, "on_each_pair's_order": {"agree": 8, "disagree": 0, "too_close_to_tell": 2}, "mean_difference": -0.056, "mean_absolute_difference_as_percent_of_the_mean_size": 5.9, "mean_absolute_difference_in_changes_between_members_as_percent_of_their_mean_size": 24.5}, "rev-vdW-DF2 against r²SCAN+rVV10": {"on_each_member's_sign": {"agree": 5, "disagree": 0}, "on_each_pair's_order": {"agree": 9, "disagree": 0, "too_close_to_tell": 1}, "mean_difference": -0.264, "mean_absolute_difference_as_percent_of_the_mean_size": 17.6, "mean_absolute_difference_in_changes_between_members_as_percent_of_their_mean_size": 37.3}, "RPBE against r²SCAN+rVV10": {"on_each_member's_sign": {"agree": 5, "disagree": 0}, "on_each_pair's_order": {"agree": 3, "disagree": 6, "too_close_to_tell": 1}, "mean_difference": -0.496, "mean_absolute_difference_as_percent_of_the_mean_size": 37.0, "mean_absolute_difference_in_changes_between_members_as_percent_of_their_mean_size": 131.4}}}, {"quantity": "the saddle's energy from the gas, in eV", "methods_and_checks": [{"for": ["Ge", "Hf"], "about": "Plane-wave PAW DFT on slabs in VASP 6.6.1, with no zero-point terms. A learned potential proposed the structures, r²SCAN+rVV10 converged them, and any other method is a single point on those. Where 17 saddles from the same search were set against experiments, mostly for small molecules on silicon and metals, r²SCAN+rVV10's energy from the gas was off by 0.38 eV on average (70% of their mean size), and too low in 16. Against seven measured activation energies of eliminations from silanes, halodisilanes and germanes in the gas, r²SCAN+rVV10 with zero-point terms was off by 0.18 eV on average (8%), and missed our mark on the changes between like reactions (0.28 eV off, or about 100% of their mean size). On those molecules ωB97M-V (7%) and CCSD(T) (5%) met our marks. The highest step of one atom's removal didn't predict the measured activation energies of eight whole etches of Si and SiO₂, and missed our mark. Three of those, all by halogens or their atoms, had a stage for which no path to a stable product was found, and the other five were off by 0.8 eV on average (about 80%). These checks, and any counts of repeated searches, are from calculations in our DFT code, another code. The quickest 26 of 28 steps that were searched afresh in both codes had the same sort of outcome, though in one a search found only a part of the path. Their r²SCAN+rVV10 barriers and other energies differed by a mean 0.018 eV (under 2%), and by at most 0.05 eV but for two reaction energies (0.13 and 0.28 eV), whose searches probably found different products. The other 2 weren't compared. RPBE has no dispersion term, so can put a state that dispersion binds, as it does a large adsorbed molecule, far too high. The methods' agreement is therefore also counted without it."}, {"for": ["Sn", "Ti", "Zr"], "about": "Plane-wave PAW DFT on slabs in VASP 6.6.1, with no zero-point terms. A learned potential proposed the structures, r²SCAN+rVV10 converged them, and any other method is a single point on those. Where 17 saddles from the same search were set against experiments, mostly for small molecules on silicon and metals, r²SCAN+rVV10's energy from the gas was off by 0.38 eV on average (70% of their mean size), and too low in 16. Against seven measured activation energies of eliminations from silanes, halodisilanes and germanes in the gas, r²SCAN+rVV10 with zero-point terms was off by 0.18 eV on average (8%), and missed our mark on the changes between like reactions (0.28 eV off, or about 100% of their mean size). On those molecules ωB97M-V (7%) and CCSD(T) (5%) met our marks. The highest step of one atom's removal didn't predict the measured activation energies of eight whole etches of Si and SiO₂, and missed our mark. Three of those, all by halogens or their atoms, had a stage for which no path to a stable product was found, and the other five were off by 0.8 eV on average (about 80%). These checks, and any counts of repeated searches, are from calculations in our DFT code, another code. The quickest 26 of 28 steps that were searched afresh in both codes had the same sort of outcome, though in one a search found only a part of the path. Their r²SCAN+rVV10 barriers and other energies differed by a mean 0.018 eV (under 2%), and by at most 0.05 eV but for two reaction energies (0.13 and 0.28 eV), whose searches probably found different products. The other 2 weren't compared. RPBE has no dispersion term, so can put a state that dispersion binds, as it does a large adsorbed molecule, far too high. The methods' agreement is therefore also counted without it. A value “on a cluster” is a hybrid's on the slab, corrected to the named method on a cluster that is cut from it, and so isn't independent of that hybrid's."}], "members": [{"member": "Ge", "note": "Its own record lists a doubt. It counts from a form of the surface 0.27 eV below the prepared one.", "r²SCAN+rVV10": 0.21, "HSE06-D3(BJ)": 0.49, "rev-vdW-DF2": 0.31, "RPBE": 0.87}, {"member": "Hf", "r²SCAN+rVV10": -0.26, "HSE06-D3(BJ)": -0.03, "rev-vdW-DF2": -0.1, "RPBE": 0.36}, {"member": "Sn", "r²SCAN+rVV10": 0.14, "HSE06-D3(BJ)": 0.34, "rev-vdW-DF2": 0.19, "RPBE": 0.63, "ωB97M-V on a cluster": 0.33}, {"member": "Ti", "note": "Its own record lists a doubt.", "r²SCAN+rVV10": 0.3, "HSE06-D3(BJ)": 0.51, "rev-vdW-DF2": 0.38, "RPBE": 0.82, "ωB97M-V on a cluster": 0.52}, {"member": "Zr", "note": "Its own record lists a doubt. Its saddle is very loose, or another motion's.", "r²SCAN+rVV10": 0.04, "HSE06-D3(BJ)": 0.21, "rev-vdW-DF2": 0.17, "RPBE": 0.59, "ωB97M-V on a cluster": 0.21}], "agreement": {"margin": 0.03, "all methods but RPBE and ωB97M-V on a cluster": {"on_each_member's_sign": {"agree": 4, "disagree": 0, "too_close_to_tell": 1}, "on_each_pair's_order": {"agree": 8, "disagree": 0, "too_close_to_tell": 2}}, "all methods": {"on_each_member's_sign": {"agree": 4, "disagree": 1}, "on_each_pair's_order": {"agree": 8, "disagree": 1, "too_close_to_tell": 1}}, "HSE06-D3(BJ) against r²SCAN+rVV10": {"on_each_member's_sign": {"agree": 4, "disagree": 0, "too_close_to_tell": 1}, "on_each_pair's_order": {"agree": 9, "disagree": 0, "too_close_to_tell": 1}, "mean_difference": 0.218, "mean_absolute_difference_as_percent_of_the_mean_size": 114.7, "mean_absolute_difference_in_changes_between_members_as_percent_of_their_mean_size": 19.4}, "rev-vdW-DF2 against r²SCAN+rVV10": {"on_each_member's_sign": {"agree": 5, "disagree": 0}, "on_each_pair's_order": {"agree": 9, "disagree": 0, "too_close_to_tell": 1}, "mean_difference": 0.104, "mean_absolute_difference_as_percent_of_the_mean_size": 54.7, "mean_absolute_difference_in_changes_between_members_as_percent_of_their_mean_size": 20.9}, "RPBE against r²SCAN+rVV10": {"on_each_member's_sign": {"agree": 4, "disagree": 1}, "on_each_pair's_order": {"agree": 9, "disagree": 1}, "mean_difference": 0.568, "mean_absolute_difference_as_percent_of_the_mean_size": 298.9, "mean_absolute_difference_in_changes_between_members_as_percent_of_their_mean_size": 34.1}, "ωB97M-V on a cluster against r²SCAN+rVV10": {"on_each_member's_sign": {"agree": 3, "disagree": 0}, "on_each_pair's_order": {"agree": 3, "disagree": 0}, "mean_difference": 0.193, "mean_absolute_difference_as_percent_of_the_mean_size": 120.8, "mean_absolute_difference_in_changes_between_members_as_percent_of_their_mean_size": 19.2}}}, {"quantity": "the adsorption energy, in eV", "methods_and_checks": [{"for": ["Ge", "Hf"], "about": "Plane-wave PAW DFT on slabs in VASP 6.6.1, with no zero-point terms. A learned potential proposed the structures, r²SCAN+rVV10 converged them, and any other method is a single point on those. Where 17 saddles from the same search were set against experiments, mostly for small molecules on silicon and metals, r²SCAN+rVV10's energy from the gas was off by 0.38 eV on average (70% of their mean size), and too low in 16. Against seven measured activation energies of eliminations from silanes, halodisilanes and germanes in the gas, r²SCAN+rVV10 with zero-point terms was off by 0.18 eV on average (8%), and missed our mark on the changes between like reactions (0.28 eV off, or about 100% of their mean size). On those molecules ωB97M-V (7%) and CCSD(T) (5%) met our marks. The highest step of one atom's removal didn't predict the measured activation energies of eight whole etches of Si and SiO₂, and missed our mark. Three of those, all by halogens or their atoms, had a stage for which no path to a stable product was found, and the other five were off by 0.8 eV on average (about 80%). These checks, and any counts of repeated searches, are from calculations in our DFT code, another code. The quickest 26 of 28 steps that were searched afresh in both codes had the same sort of outcome, though in one a search found only a part of the path. Their r²SCAN+rVV10 barriers and other energies differed by a mean 0.018 eV (under 2%), and by at most 0.05 eV but for two reaction energies (0.13 and 0.28 eV), whose searches probably found different products. The other 2 weren't compared. RPBE has no dispersion term, so can put a state that dispersion binds, as it does a large adsorbed molecule, far too high. The methods' agreement is therefore also counted without it."}, {"for": ["Sn", "Ti", "Zr"], "about": "Plane-wave PAW DFT on slabs in VASP 6.6.1, with no zero-point terms. A learned potential proposed the structures, r²SCAN+rVV10 converged them, and any other method is a single point on those. Where 17 saddles from the same search were set against experiments, mostly for small molecules on silicon and metals, r²SCAN+rVV10's energy from the gas was off by 0.38 eV on average (70% of their mean size), and too low in 16. Against seven measured activation energies of eliminations from silanes, halodisilanes and germanes in the gas, r²SCAN+rVV10 with zero-point terms was off by 0.18 eV on average (8%), and missed our mark on the changes between like reactions (0.28 eV off, or about 100% of their mean size). On those molecules ωB97M-V (7%) and CCSD(T) (5%) met our marks. The highest step of one atom's removal didn't predict the measured activation energies of eight whole etches of Si and SiO₂, and missed our mark. Three of those, all by halogens or their atoms, had a stage for which no path to a stable product was found, and the other five were off by 0.8 eV on average (about 80%). These checks, and any counts of repeated searches, are from calculations in our DFT code, another code. The quickest 26 of 28 steps that were searched afresh in both codes had the same sort of outcome, though in one a search found only a part of the path. Their r²SCAN+rVV10 barriers and other energies differed by a mean 0.018 eV (under 2%), and by at most 0.05 eV but for two reaction energies (0.13 and 0.28 eV), whose searches probably found different products. The other 2 weren't compared. RPBE has no dispersion term, so can put a state that dispersion binds, as it does a large adsorbed molecule, far too high. The methods' agreement is therefore also counted without it. A value “on a cluster” is a hybrid's on the slab, corrected to the named method on a cluster that is cut from it, and so isn't independent of that hybrid's."}], "members": [{"member": "Ge", "note": "Its own record lists a doubt. It counts from a form of the surface 0.27 eV below the prepared one.", "r²SCAN+rVV10": -0.66, "HSE06-D3(BJ)": -0.6, "rev-vdW-DF2": -0.61, "RPBE": -0.29}, {"member": "Hf", "r²SCAN+rVV10": -0.75, "HSE06-D3(BJ)": -0.7, "rev-vdW-DF2": -0.69, "RPBE": -0.44}, {"member": "Sn", "r²SCAN+rVV10": -0.7, "HSE06-D3(BJ)": -0.63, "rev-vdW-DF2": -0.61, "RPBE": -0.38, "ωB97M-V on a cluster": -0.6}, {"member": "Ti", "note": "Its own record lists a doubt.", "r²SCAN+rVV10": -0.74, "HSE06-D3(BJ)": -0.65, "rev-vdW-DF2": -0.67, "RPBE": -0.32}, {"member": "Zr", "note": "Its own record lists a doubt.", "r²SCAN+rVV10": -0.72, "HSE06-D3(BJ)": -0.65, "rev-vdW-DF2": -0.65, "RPBE": -0.35}], "agreement": {"margin": 0.03, "all methods but RPBE and ωB97M-V on a cluster": {"on_each_member's_sign": {"agree": 5, "disagree": 0}, "on_each_pair's_order": {"agree": 4, "disagree": 0, "too_close_to_tell": 6}}, "all methods": {"on_each_member's_sign": {"agree": 5, "disagree": 0}, "on_each_pair's_order": {"agree": 3, "disagree": 1, "too_close_to_tell": 6}}, "HSE06-D3(BJ) against r²SCAN+rVV10": {"on_each_member's_sign": {"agree": 5, "disagree": 0}, "on_each_pair's_order": {"agree": 4, "disagree": 0, "too_close_to_tell": 6}, "mean_difference": 0.068, "mean_absolute_difference_as_percent_of_the_mean_size": 9.5, "mean_absolute_difference_in_changes_between_members_as_percent_of_their_mean_size": 40.9}, "rev-vdW-DF2 against r²SCAN+rVV10": {"on_each_member's_sign": {"agree": 5, "disagree": 0}, "on_each_pair's_order": {"agree": 5, "disagree": 0, "too_close_to_tell": 5}, "mean_difference": 0.068, "mean_absolute_difference_as_percent_of_the_mean_size": 9.5, "mean_absolute_difference_in_changes_between_members_as_percent_of_their_mean_size": 40.9}, "RPBE against r²SCAN+rVV10": {"on_each_member's_sign": {"agree": 5, "disagree": 0}, "on_each_pair's_order": {"agree": 4, "disagree": 1, "too_close_to_tell": 5}, "mean_difference": 0.358, "mean_absolute_difference_as_percent_of_the_mean_size": 50.1, "mean_absolute_difference_in_changes_between_members_as_percent_of_their_mean_size": 122.7}}}, {"quantity": "the reaction energy, in eV", "methods_and_checks": [{"for": ["Ge", "Hf"], "about": "Plane-wave PAW DFT on slabs in VASP 6.6.1, with no zero-point terms. A learned potential proposed the structures, r²SCAN+rVV10 converged them, and any other method is a single point on those. Where 17 saddles from the same search were set against experiments, mostly for small molecules on silicon and metals, r²SCAN+rVV10's energy from the gas was off by 0.38 eV on average (70% of their mean size), and too low in 16. Against seven measured activation energies of eliminations from silanes, halodisilanes and germanes in the gas, r²SCAN+rVV10 with zero-point terms was off by 0.18 eV on average (8%), and missed our mark on the changes between like reactions (0.28 eV off, or about 100% of their mean size). On those molecules ωB97M-V (7%) and CCSD(T) (5%) met our marks. The highest step of one atom's removal didn't predict the measured activation energies of eight whole etches of Si and SiO₂, and missed our mark. Three of those, all by halogens or their atoms, had a stage for which no path to a stable product was found, and the other five were off by 0.8 eV on average (about 80%). These checks, and any counts of repeated searches, are from calculations in our DFT code, another code. The quickest 26 of 28 steps that were searched afresh in both codes had the same sort of outcome, though in one a search found only a part of the path. Their r²SCAN+rVV10 barriers and other energies differed by a mean 0.018 eV (under 2%), and by at most 0.05 eV but for two reaction energies (0.13 and 0.28 eV), whose searches probably found different products. The other 2 weren't compared. RPBE has no dispersion term, so can put a state that dispersion binds, as it does a large adsorbed molecule, far too high. The methods' agreement is therefore also counted without it."}, {"for": ["Sn", "Ti", "Zr"], "about": "Plane-wave PAW DFT on slabs in VASP 6.6.1, with no zero-point terms. A learned potential proposed the structures, r²SCAN+rVV10 converged them, and any other method is a single point on those. Where 17 saddles from the same search were set against experiments, mostly for small molecules on silicon and metals, r²SCAN+rVV10's energy from the gas was off by 0.38 eV on average (70% of their mean size), and too low in 16. Against seven measured activation energies of eliminations from silanes, halodisilanes and germanes in the gas, r²SCAN+rVV10 with zero-point terms was off by 0.18 eV on average (8%), and missed our mark on the changes between like reactions (0.28 eV off, or about 100% of their mean size). On those molecules ωB97M-V (7%) and CCSD(T) (5%) met our marks. The highest step of one atom's removal didn't predict the measured activation energies of eight whole etches of Si and SiO₂, and missed our mark. Three of those, all by halogens or their atoms, had a stage for which no path to a stable product was found, and the other five were off by 0.8 eV on average (about 80%). These checks, and any counts of repeated searches, are from calculations in our DFT code, another code. The quickest 26 of 28 steps that were searched afresh in both codes had the same sort of outcome, though in one a search found only a part of the path. Their r²SCAN+rVV10 barriers and other energies differed by a mean 0.018 eV (under 2%), and by at most 0.05 eV but for two reaction energies (0.13 and 0.28 eV), whose searches probably found different products. The other 2 weren't compared. RPBE has no dispersion term, so can put a state that dispersion binds, as it does a large adsorbed molecule, far too high. The methods' agreement is therefore also counted without it. A value “on a cluster” is a hybrid's on the slab, corrected to the named method on a cluster that is cut from it, and so isn't independent of that hybrid's."}], "members": [{"member": "Ge", "note": "Its own record lists a doubt. It counts from a form of the surface 0.27 eV below the prepared one. It's to the lowest product found. The path's own is +0.34 eV in r²SCAN+rVV10.", "r²SCAN+rVV10": 0.29, "HSE06-D3(BJ)": 0.23, "rev-vdW-DF2": 0.11, "RPBE": -0.51}, {"member": "Hf", "note": "It's to the lowest product found. The path's own is +0.96 eV in r²SCAN+rVV10.", "r²SCAN+rVV10": 0.84, "HSE06-D3(BJ)": 0.86, "rev-vdW-DF2": 0.57, "RPBE": -0.24}, {"member": "Sn", "note": "It's to the lowest product found. The path's own is +1.14 eV in r²SCAN+rVV10.", "r²SCAN+rVV10": 1.04, "HSE06-D3(BJ)": 0.96, "rev-vdW-DF2": 0.73, "RPBE": -0.19}, {"member": "Ti", "note": "Its own record lists a doubt. It's to the lowest product found. The path's own is +0.46 eV in r²SCAN+rVV10. ", "r²SCAN+rVV10": 0.22, "HSE06-D3(BJ)": 0.22, "rev-vdW-DF2": 0.04, "RPBE": -0.6}, {"member": "Zr", "note": "Its own record lists a doubt. It's to the lowest product found. The path's own is +0.90 eV in r²SCAN+rVV10.", "r²SCAN+rVV10": 0.79, "HSE06-D3(BJ)": 0.84, "rev-vdW-DF2": 0.58, "RPBE": -0.23}], "agreement": {"margin": 0.03, "all methods but RPBE": {"on_each_member's_sign": {"agree": 5, "disagree": 0}, "on_each_pair's_order": {"agree": 8, "disagree": 0, "too_close_to_tell": 2}}, "all methods": {"on_each_member's_sign": {"agree": 0, "disagree": 5}, "on_each_pair's_order": {"agree": 8, "disagree": 0, "too_close_to_tell": 2}}, "HSE06-D3(BJ) against r²SCAN+rVV10": {"on_each_member's_sign": {"agree": 5, "disagree": 0}, "on_each_pair's_order": {"agree": 8, "disagree": 0, "too_close_to_tell": 2}, "mean_difference": -0.014, "mean_absolute_difference_as_percent_of_the_mean_size": 6.6, "mean_absolute_difference_in_changes_between_members_as_percent_of_their_mean_size": 15.5}, "rev-vdW-DF2 against r²SCAN+rVV10": {"on_each_member's_sign": {"agree": 5, "disagree": 0}, "on_each_pair's_order": {"agree": 9, "disagree": 0, "too_close_to_tell": 1}, "mean_difference": -0.23, "mean_absolute_difference_as_percent_of_the_mean_size": 36.2, "mean_absolute_difference_in_changes_between_members_as_percent_of_their_mean_size": 16.0}, "RPBE against r²SCAN+rVV10": {"on_each_member's_sign": {"agree": 0, "disagree": 5}, "on_each_pair's_order": {"agree": 9, "disagree": 0, "too_close_to_tell": 1}, "mean_difference": -0.99, "mean_absolute_difference_as_percent_of_the_mean_size": 155.7, "mean_absolute_difference_in_changes_between_members_as_percent_of_their_mean_size": 51.1}}}]}